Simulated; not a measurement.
{"formula": "VRh3", "space_group": "Pm-3m", "property": "Raman spectrum", "method": {"name": "harmonic modes at Γ, from force constants by perturbation theory in r²SCAN", "program": "The DFT code, with our own scripts for the modes and their symmetries", "known_error": "In our tests on 8 metals, half of 23 measured Raman lines were met within 2.1%, but three were 13 to 15% off."}, "notes": ["The k-points can move a metal's low modes far: in our tests a denser mesh raised one by half in one metal, and made a large imaginary one real in another.", "The remaining notes are on the crystal's structure and ground state.", "A real form can lie above another if it is made at high pressure or temperature. DFT can also misrank two forms, as r²SCAN puts rutile above anatase, and hcp Co above bcc."], "caution": "The crystal's structure or ground state is in some doubt; see the notes after the results.", "values": {"lines_allowed_by_symmetry": 0, "strongest_line_cm-1": null, "strongest_line_percent_of_area": null, "strongest_line_efficiency_1e-9_per_cm_per_sr": 0, "total_efficiency_1e-9_per_cm_per_sr": 0, "lines": [], "optical_modes_by_where_symmetry_allows_them": {"infrared": "2T1u", "neither Raman nor infrared": "T2u"}}, "structure": {"cell": {"a": 3.774}, "sites": [["V", "1a", 0, 0, 0], ["Rh", "3c", 0, 0.5, 0.5]], "relaxed_in": "r²SCAN", "starting_structure": "a measured one from the Crystallography Open Database"}, "ground_state": {"method": "r²SCAN", "program": "dft", "energy_above_hull_meV_per_atom": 9, "magnetic_order": "none"}, "notes_on_the_results": {"notes": ["There is no first-order Raman line. Weaker scattering by pairs of phonons isn't calculated.", "A separate calculation of its harmonic spectrum, by frozen waves, found no imaginary mode at its own wavevectors.", "The remaining notes are on the crystal's structure and ground state.", "The crystal lies 9 meV per atom above another structure of this formula, one from the Materials Project in space group P6_3/mmc."]}, "run_times": {"this_property": ["r²SCAN DFPT Γ-point phonons with their ground state (4 atoms, 3,456 k-points): 2.4 min on 16 vCPUs (AMD EPYC)."]}}